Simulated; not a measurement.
{"formula": "C16H14O6", "space_group": "Pba2", "property": "spin–orbit splittings at the band edges", "method": {"name": "r²SCAN with spin–orbit coupling", "program": "dft", "known_error": "In our tests on 11 semiconductors with no atom heavier than tellurium, r²SCAN's split-off energies were typically 5% under the measured ones (in Carrier and Wei, arXiv:cond-mat/0403409), while its gaps are usually too narrow, and its spin splittings have had only one test against measurement (Sakano et al., arXiv:1205.3005)."}, "notes": ["The bands, and so the gap, were made self-consistent with spin–orbit coupling, with no atom moved.", "Coordinates of k are in the reciprocal axes of the conventional cell.", "The remaining notes are on the crystal's structure and ground state.", "In a crystal of molecules, the gap in r²SCAN+rVV10 was typically 35 to 45% narrower than by G₀W₀ in our tests."], "values": {"r²SCAN_gap_without_the_coupling_eV": 2.71, "r²SCAN_gap_with_the_coupling_eV": 2.71, "valence_top_at": "zone-boundary point k = (0, 0, 0.5)", "conduction_bottom_at": "zone-boundary point k = (0, 0, 0.5)", "valence_spin_splitting_meV": 0, "valence_spin_splitting_coefficient_α_eV_Å": "under 0.05", "conduction_spin_splitting_meV": 0, "conduction_spin_splitting_coefficient_α_eV_Å": "under 0.05"}, "structure": {"cell": {"a": 12.258, "b": 13.88, "c": 3.723}, "sites": [["C", "4c", 0.06, 0.0039, 0], ["C", "4c", 0.0892, 0.3515, 0.1319], ["C", "4c", 0.1101, 0.0852, 0.8599], ["C", "4c", 0.1259, 0.9269, 0.114], ["C", "4c", 0.2108, 0.5131, 0.9265], ["C", "4c", 0.2229, 0.0908, 0.8218], ["C", "4c", 0.2356, 0.6769, 0.656], ["C", "4c", 0.2412, 0.9323, 0.0722], ["H", "4c", 0.0496, 0.4097, 0.2813], ["H", "4c", 0.0603, 0.2824, 0.2317], ["H", "4c", 0.06, 0.1442, 0.765], ["H", "4c", 0.0689, 0.3579, 0.8475], ["H", "4c", 0.1251, 0.7982, 0.3535], ["H", "4c", 0.1233, 0.5187, 0.8912], ["H", "4c", 0.2014, 0.2309, 0.5944], ["O", "4c", 0.0776, 0.8505, 0.2577], ["O", "4c", 0.1398, 0.6939, 0.5776], ["O", "4c", 0.2044, 0.3527, 0.1855]], "relaxed_in": "r²SCAN+rVV10", "starting_structure": "a measured one from the Crystallography Open Database"}, "ground_state": {"method": "r²SCAN+rVV10", "program": "dft", "energy_above_hull_meV_per_atom": 246, "magnetic_order": "none"}, "notes_on_the_results": {"notes": ["Without the coupling, neither edge is a threefold level that lies clear of the other bands, so no split-off energy is given.", "Spins at the valence edge: the band's two branches lie within 1 meV of each other. Near the zone-boundary point k = (0, 0, 0.5) they have no splitting that is linear in k, or one with a coefficient under 0.05 eV Å.", "Spins at the conduction edge: the band's two branches lie within 1 meV of each other. Near the zone-boundary point k = (0, 0, 0.5) they have no splitting that is linear in k, or one with a coefficient under 0.05 eV Å.", "The remaining notes are on the crystal's structure and ground state.", "Its volume ends 6% smaller than in the measured structure from which it began. The calculation leaves out thermal and zero-point expansion."]}, "run_times": {"this_property": ["r²SCAN single point, 2 runs (72 atoms): 15 s (20 k-points) and 48 s (90 k-points) on 16 vCPUs (Intel Xeon).", "r²SCAN single point with band energies, 2 runs (72 atoms, 20 k-points): 17 s (bands at 5 k-points) and 62 s (bands at 64 k-points) on 16 vCPUs (Intel Xeon).", "r²SCAN+SOC single point with band energies (72 atoms, 20 k-points, with a search for the band edges over many further k-points): 3.3 min on 16 vCPUs (Intel Xeon).", "Together these used 90 vCPU-minutes."]}}